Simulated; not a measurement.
{"formula": "Hf6O", "space_group": "P-31m", "property": "relaxed structure and formation energy", "method": {"name": "r²SCAN", "program": "dft", "known_error": "On alloys and other crystals with few anions or none in our tests, it missed measured formation enthalpies by 0.05 eV per atom and volumes by 1.5% on average. Its competing phases and elements may have used any of our builds. Put on one zero, their energies agreed within 0.13 meV per atom in nine of ten, but about one magnetic run in fifty ended in another state."}, "notes": ["A learned potential took the relaxation's first steps, and DFT finished it. No distortion of lower symmetry was looked for, except any that an order of spins or orbitals brings, so the crystal may be unstable against one.", "The values with spin–orbit coupling rest on a further run, with no atom moved. All the others leave it out.", "The hull is built from a list of measured and predicted phases of these elements, in the same method. Most of those were relaxed by a learned potential and then loosely by DFT, which in a few left the potential's cell as it was.", "In our tests the cohesive energies of 22 transition metals missed by 0.4 eV per atom on average, and a compound carries its elements' errors in proportion.", "The states at the Fermi level are averaged over about 0.1 eV.", "The formation energy is relative to hcp Hf and O₂ molecules."], "structure": {"cell": {"a": 5.555, "c": 5.096}, "sites": [["Hf", "6k", 0.3325, 0, 0.2569], ["O", "1a", 0, 0, 0]], "relaxed_in": "r²SCAN", "before_relaxation": {"source": "a guess, made by putting other elements into another crystal's structure, and relaxing or resizing it with learned potentials", "space_group": "P-31m", "cell": {"a": 5.549, "c": 5.102}, "sites": [["Hf", "6k", 0.3317, 0, 0.2594], ["O", "1a", 0, 0, 0]]}}, "values": {"formation_energy_eV_per_atom": -0.855, "energy_above_hull_meV_per_atom": 10, "cohesive_energy_eV_per_atom": 6.71, "band_gap_eV": 0.0, "states_at_fermi_level_per_eV_per_atom": 0.43, "unenhanced_sommerfeld_coefficient_mJ_per_K2_per_mol_of_atoms": 1.02, "density_g_per_cm3": 13.25, "volume_Å3_per_atom": 19.45, "magnetic_order": "none", "formation_energy_with_spin_orbit_eV_per_atom": -0.853, "band_gap_with_spin_orbit_eV": 0.0, "states_at_fermi_level_with_spin_orbit_per_eV_per_atom": 0.45, "dimensions_of_bonding": 3, "is_polar": false, "nearest_neighbours_Å": {"Hf–O": 2.26}, "neighbours": {"Hf": "1 O at 2.26 Å and 12 Hf at 3.09 to 3.21 Å", "O": "6 Hf at 2.26 Å [OHf₆ octahedron]"}, "lowest_mixture_of_other_formulas": [{"formula": "Hf4O", "space_group": "R-3", "share_of_atoms": 0.714, "formation_energy_eV_per_atom": -1.182, "structure_is_by_analogy": true}, {"formula": "Hf", "share_of_atoms": 0.286}], "energy_above_that_mixture_meV_per_atom": -10}, "notes_on_the_results": {"notes": ["The crystal lies 10 meV per atom above another structure of this formula, one built by analogy with a form of Ti₆O, in space group P-31c. That structure has a formation energy of −0.865 eV per atom and 19.4 Å³ per atom, and is listed with 14 atoms in its primitive cell. On its own mesh of k-points, that structure's gap is zero in r²SCAN.", "The relaxed crystal is itself among the listed phases, one built by analogy with a form of Ti₆O.", "No lower state came from starting with parallel spins."]}, "run_times": {"relaxation_and_ground_state": ["The learned potential PET-MAD, first guess at the structure, which DFT may not use (7 atoms): 11 s on 4 vCPUs (AMD EPYC).", "r²SCAN single point, 5 runs (7 atoms): from 12 s (80 k-points, spin-polarised) to 25 s (768 k-points) on 4 vCPUs (AMD EPYC), summing to 86 s.", "r²SCAN relaxation (7 atoms, 324 k-points, 6 steps): 23 s on 4 vCPUs (AMD EPYC).", "r²SCAN single point with band energies (7 atoms, 392 k-points, bands at 216 k-points): 16 s on 16 vCPUs (AMD EPYC).", "r²SCAN single point with density of states (7 atoms, 150 k-points, 1,200-point k-mesh for the density of states): 20 s on 4 vCPUs (AMD EPYC).", "r²SCAN+SOC single point with density of states (7 atoms, 150 k-points, 1,200-point k-mesh for the density of states): 18 s on 16 vCPUs (AMD EPYC).", "Together these used 18 vCPU-minutes."]}}